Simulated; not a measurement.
{"formula": "TiRhCuZn", "space_group": "I-4m2", "property": "electric field gradients and quadrupole couplings", "method": {"name": "r²SCAN", "program": "dft", "known_error": "In our tests on 74 crystals, 83 quadrupole couplings of various elements lay typically 10% from the measured ones, and within 25% four times in five, though small ones can be far off."}, "notes": ["The gradients are for atoms at rest. Vzz is the tensor's principal value of largest size. A coupling is the size of eQVzz/h, for the isotope's tabulated quadrupole moment Q (Stone, IAEA, INDC(NDS)-0833, 2021)."], "caution": "Some of these results are doubtful; see the notes after them.", "structure": {"cell": {"a": 3.842, "c": 7.32}, "sites": [["Ti", "2a", 0, 0, 0], ["Rh", "2c", 0, 0.5, 0.25], ["Cu", "2d", 0, 0.5, 0.75], ["Zn", "2b", 0, 0, 0.5]], "relaxed_in": "r²SCAN", "starting_structure": "a calculated one from the Alexandria database"}, "values": {"sites": {"Ti": {"Vzz_1e21_V_per_m2": 0.14, "asymmetry": 0.0, "isotope": "49Ti", "quadrupole_coupling_size_MHz": 0.859, "highest_NQR_line_MHz": 0.184}, "Rh": {"Vzz_1e21_V_per_m2": -4.71, "asymmetry": 0.0}, "Cu": {"Vzz_1e21_V_per_m2": -0.53, "asymmetry": 0.0, "Vzz_axis": "along c", "isotope": "63Cu", "quadrupole_coupling_size_MHz": 2.82, "highest_NQR_line_MHz": 1.41}, "Zn": {"Vzz_1e21_V_per_m2": -0.16, "asymmetry": 0.0, "isotope": "67Zn", "quadrupole_coupling_size_MHz": 0.483, "highest_NQR_line_MHz": 0.145}}}, "ground_state": {"method": "r²SCAN", "program": "dft", "energy_above_hull_meV_per_atom": 68, "magnetic_order": "none"}, "notes_on_the_results": {"notes": ["By Löwdin's projections, Cu's d orbitals hold 9.69 electrons, and dxy + dx²−y² − (dxz + dyz)/2 − dz² is −0.03, with z along the axis of Vzz. These counts move charge from anions to cations, so they compare only between sites with like neighbours, and to about 0.03 electron. A positive imbalance makes Vzz more positive, but uneven p orbitals, which aren't counted, often outweigh it.", "At Ti, Rh and Zn, a coarser mesh of k-points may change the gradient by up to a quarter, or by 0.04 × 10²¹ V/m² where it is small."]}, "run_times": {"this_property": ["r²SCAN single point with electric field gradients (4 atoms, 21,296 k-points): 35 s on 16 vCPUs (AMD EPYC).", "r²SCAN single point with electric field gradients (4 atoms, 7,776 k-points): 47 s on 4 vCPUs (AMD EPYC).", "r²SCAN single point (4 atoms, 3,888 k-points): 28 s on 4 vCPUs (AMD EPYC).", "Together these used 14 vCPU-minutes."]}}